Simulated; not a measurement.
{"formula": "Ga3AlP4", "space_group": "P-43m", "property": "point defect", "of": {"defect": "Si on Al's site"}, "method": {"name": "r²SCAN supercell at one k-point, searched from several starting structures in PBEsol, corrected for its size, and set against HSE06's band edges, with the energies of the states that are stable or nearly so from a larger supercell of 96 atoms", "program": "VASP 6.6.1, with our DFT code for the band edges and the permittivity, and pydefect 0.10.1 for the correction", "known_error": "Twenty donors' levels were 0.15 eV from measured ones on average, but the seven deeper than 0.1 eV were 0.4 off and the worst 1.4; formation energies were 0.5 eV off for Schottky and Frenkel pairs, nearly all in halides, and a like calculation of neutral oxygen vacancies was 0.8 eV off; those tests had no larger supercell."}, "notes": ["Charges from +1 to −1 were calculated, in a supercell of 48 atoms whose images lie 9.5 Å apart. There, at one mean-value k-point, away from Γ, VASP relaxed eight defect structures with PBEsol, and then, with r²SCAN, the best at each charge that the defect held. A relaxation stops, often at its first step in the second functional, once it is predicted to gain under 4 meV more in the first or 8 meV in the second, and that gain is counted. One that runs out of steps may have up to 50 meV left. The size correction (after Kumagai and Oba) uses a static permittivity of 10.9.", "The remaining notes are on the crystal's structure and ground state.", "The gap in r²SCAN is typically 20 to 30% too narrow, by our tests."], "structure": {"cell": {"a": 5.46}, "sites": [["Ga", "3c", 0, 0.5, 0.5], ["Al", "1a", 0, 0, 0], ["P", "4e", 0.25, 0.25, 0.25]], "relaxed_in": "r²SCAN", "starting_structure": "an ordered model of a disordered alloy, made by putting other elements into a structure from the Materials Project or the Crystallography Open Database and relaxing it with the learned potential PET-OMat"}, "values": {"host_band_gap_eV": 2.29, "stable_charges": [1, 0], "further_charges_may_be_stable": true, "transition_levels": [{"charges": "+1/0", "above_valence_band_eV": 2.25, "below_conduction_band_eV": 0.04, "kind": "shallow donor"}], "formation_energy_with_fermi_level_at_valence_band_top_eV": {"+1": -1.03, "0": 1.22, "-1": 3.94}, "formation_energy_with_fermi_level_in_mid_gap_eV": 0.12, "growth_for_these_energies": {"favours_the_defect": "most", "chemical_potentials_from_elements_at_0_K_eV": {"Si": 0.0, "Al": -1.13}, "in_equilibrium_with": ["solid GaP from the Materials Project", "solid SiP from the Materials Project"]}}, "ground_state": {"method": "r²SCAN", "program": "our DFT code", "energy_above_hull_meV_per_atom": 3, "magnetic_order": "none"}, "notes_on_the_results": {"notes": ["Aligned by the mean electrostatic potential, HSE06's valence-band top lies 0.27 eV below r²SCAN's, and its conduction-band bottom 0.13 eV above r²SCAN's, whose gap is 1.89 eV with the supercell's settings. Unless it is said below, a deep level stays put while those edges move, so its depth changes by that edge's shift.", "With r²SCAN, VASP also relaxed the states that are stable or nearly so in a larger supercell, of 96 atoms whose images lie 13.4 Å apart, and corrected them likewise. That changed their energies by +0.02 eV at +1. The results include those changes, while the structures and any other state's energy are the first cell's. Counting from the valence-band top, the first cell alone gave (+1/0) shallow, about 0.039 eV from the conduction-band bottom by a hydrogen-like model.", "The level (+1/0) is shallow: no deeper state of its electron was found by a search that began in PBEsol, and a hydrogen-like model with a calculated band mass of 0.34 free-electron masses binds it by roughly 0.039 eV. No negative state was found to be stable in the gap (though the crossing (+1/−1) lies only 0.19 eV inside the conduction band).", "At a charge of +1, it has 4 P at 2.29 Å, where Al had 4 P at 2.36 Å.", "At a charge of −1 it or the atoms near it can rearrange, but the best such structure that was found misses being stable by 0.42 eV where it comes nearest: it has 3 P at 2.28 Å, where Al had 4 P at 2.36 Å, and lies 1.2 Å off the site.", "These energies put the crystal 3 meV per atom above its competing phases of other formulas, which is within the functional's error, so it is taken as level with them, which narrows the chemical potentials' range or fixes them.", "At a charge of −1 each of the search's usual starting structures that settled in PBEsol left the extra electrons in its conduction band, which lies too low, or just below it, in an orbital that reaches far from the defect. In the perfect supercell, the best of nine other k-points puts the lowest empty level 0.43 eV higher than the usual one does. So three distorted starting structures were relaxed again at that k-point, whose total energies can't be set against the usual one's. The lowest structure that kept those electrons localised was relaxed in r²SCAN at the usual k-point, and kept them there too. Their orbital's largest share, 33%, is on the added Si.", "With the Fermi level less than 1.03 eV above the valence-band top its energy is below zero, so it would form until it had pushed the Fermi level back.", "A DX centre isn't ruled out, since the search tried only a few distorted starting structures at a charge of −1. Only the nearest neighbours are listed, so longer bonds may be left out."]}, "run_times": {"this_property": ["Our DFT code, r²SCAN single point (8 atoms, 54 k-points): 4 s on 4 vCPUs (AMD EPYC).", "Our DFT code, HSE06 single point with band energies (8 atoms, 54 k-points, bands at 2 k-points): 17 s on 16 vCPUs (AMD EPYC).", "Our DFT code, r²SCAN single point with band energies (8 atoms, 108 k-points, bands at 4 k-points): 5 s on 4 vCPUs (AMD EPYC).", "Our DFT code, r²SCAN DFPT Γ-point phonons, permittivity and Born charges with their ground state (8 atoms, 5×5×5 k-mesh, 5×5×5 k-mesh for the density and further k-points of its own for the field's response): 19 s on 16 vCPUs (AMD EPYC).", "pydefect, finite-size charge corrections, 9 runs: 2 to 3 s each on 4 vCPUs, summing to 24 s.", "Its runs, timed or not, include those on the perfect crystal, and any on an element, but not those behind its hull of competing phases."]}}